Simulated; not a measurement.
{"formula": "Cs3Sb2I9", "space_group": "P-3m1", "property": "Bader charges", "method": {"name": "r²SCAN+rVV10, with Bader's analysis of the density", "program": "our DFT code", "known_error": "In our tests on over 100 crystals, our DFT code's and VASP's mean charges of an element differed by 0.01 e in the median, and by about 0.3 e at most, in perchlorates, where our DFT code's match a calculation with all the electrons."}, "notes": ["Sites are numbered by element in the order of the structure's list, and are given only where an element's atoms differ by 0.05 e or more.", "A Bader charge is not an oxidation state: in a salt it's usually smaller, and in an alloy it also counts how the atoms share the space.", "Our own script averages the atoms' charges, and gives any maximum of the density on a bond between two like atoms of a non-metal or metalloid to those atoms.", "The values leave out spin–orbit coupling.", "The remaining notes are on the crystal's structure and ground state.", "The gap of a halide in r²SCAN+rVV10 is typically 25 to 35% too narrow, by our tests.", "With spin–orbit coupling a gap in r²SCAN+rVV10 is usually too narrow, so it needn't be nearer the real one than the gap without."], "values": {"mean_charges_e": {"Cs": 0.85, "Sb": 1.03, "I": -0.51}, "charges_of_unlike_sites_e": {"I1": -0.56, "I2": -0.49}, "mean_basin_volumes_Å3": {"Cs": 42.7, "Sb": 22.6, "I": 50.9}}, "structure": {"cell": {"a": 8.39, "c": 10.364}, "sites": [["Cs", "1a", 0, 0, 0], ["Cs", "2d", "1/3", "2/3", 0.3294], ["Sb", "2d", "1/3", "2/3", 0.8105], ["I", "3e", 0.5, 0, 0], ["I", "6i", 0.1656, 0.8344, 0.6614]], "relaxed_in": "r²SCAN+rVV10", "starting_structure": "a measured one from the Crystallography Open Database"}, "ground_state": {"method": "r²SCAN+rVV10", "program": "our DFT code", "energy_above_hull_meV_per_atom": 0, "magnetic_order": "none"}, "run_times": {"this_property": ["Our DFT code, r²SCAN+rVV10 single point with Bader charges (14 atoms, 100 k-points): 19 s on 16 vCPUs (AMD EPYC)."]}}